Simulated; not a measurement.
{"formula": "Ce2Cu2O2TeSe", "space_group": "P4mm", "property": "effective masses", "method": {"name": "r²SCAN without spin–orbit coupling or phonons, as the bare bands' conductivity masses, averaged over each edge's carriers at 300 K", "program": "The DFT code and BoltzTraP2 26.3.1", "known_error": "We have no test on magnets or on bands as narrow as its holes', whose masses depend strongly on the functional, and whose real carriers often hop as small polarons."}, "notes": ["A carrier's mass is the harmonic mean over directions.", "The distance to the next band is the least at one k-point, among the states within 0.1 eV of the edge.", "The masses are averaged over magnetic domains.", "A density-of-states mass is that of one band with both spins which would hold as many carriers.", "Spin–orbit coupling on its heavy atoms can change the masses markedly.", "The moments are held in their order, which a real crystal may have lost at 300 K. Another order, even of nearly the same energy, can halve or double a heavy mass.", "Values are capped at 50 mₑ. A heavier mass is only rough, and the interpolation's noise can make it far too light.", "The remaining notes are on the crystal's structure and ground state.", "r²SCAN leaves the 4f electron of trivalent Ce at the Fermi level, which can make an insulator a metal. A partly filled 4f shell has several states in r²SCAN, and a calculation can end in one that is up to 0.1 eV per atom above the lowest. r²SCAN binds monovalent Cu in oxides too weakly against divalent Cu and the metal, by about 0.1 eV for each Cu atom in our test against measurement. So it makes Cu₂O unstable against CuO and Cu, though the real one is stable.", "Beside the open 4f shell of trivalent Ce, Eu or Yb, the gap in r²SCAN usually opens at the 4f levels, and was 4 to 8 times too narrow in our tests on five oxides.", "r²SCAN can choose the wrong magnetic order, or give one to a crystal that really has none."], "caution": "Some of these results are doubtful; see the notes after them.", "structure": {"cell": {"a": 4.074, "c": 9.087}, "sites": [["Ce", "1a", 0, 0, 0], ["Ce", "1b", 0.5, 0.5, 0.2633], ["Cu", "2c", 0.5, 0, 0.6589], ["O", "2c", 0.5, 0, 0.1326], ["Te", "1a", 0, 0, 0.4724], ["Se", "1b", 0.5, 0.5, 0.8188]], "relaxed_in": "r²SCAN", "starting_structure": "a calculated one from the Open Quantum Materials Database"}, "values": {"electron_mass_mₑ": 1.2, "electron_masses_by_direction_mₑ": {"in the ab plane": 0.81, "along c": "over 50"}, "electron_density_of_states_mass_mₑ": 1.2, "effective_density_of_conduction_states_at_300_K_per_cm3": 3.4e+19, "conduction_bottom_at": "Z", "distance_to_the_next_conduction_band_of_its_spin_eV": 0.15, "distance_to_the_conduction_bottom_of_the_other_spin_eV": 0.48, "hole_mass_mₑ": 13, "hole_masses_by_direction_mₑ": {"in the ab plane": 10, "along c": 28}, "hole_density_of_states_mass_mₑ": 5.5, "effective_density_of_valence_states_at_300_K_per_cm3": 3.2e+20, "valence_top_at": "Z", "distance_to_the_next_valence_band_of_its_spin_eV": 0.08, "distance_to_the_valence_top_of_the_other_spin_eV": 0.75}, "ground_state": {"method": "r²SCAN", "program": "dft", "energy_above_hull_meV_per_atom": 33, "magnetic_order": "ferromagnetic", "kind_of_order_is_decided_in_this_method": false}, "notes_on_the_results": {"notes": ["Electrons, whose edge lies at Z: 0.81 mₑ in the ab plane and 170 along c, with a harmonic mean of 1.21. Their density-of-states mass, that of one band with both spins which would hold as many carriers as all their valleys do, is 1.23 mₑ. At the edge's own wavevector, the next band of its spin lies 0.20 eV higher. Among the states within 0.1 eV of the edge, that vertical distance falls to about 0.15 eV. The other spin's edge lies about 0.48 eV higher.", "HSE06 puts the conduction bottom at Γ, so the electrons' masses may differ from these.", "HSE06 puts the valence top at Γ, so the holes' masses may differ from these.", "The gap of these bands, 0.31 eV, is well under HSE06's, 2.23, so their edges may be other states than the real ones, or have other shapes.", "The conduction band may be cerium's 4f, which r²SCAN misplaces.", "The remaining notes are on the crystal's structure and ground state.", "The magnetic order is undecided, since an order that lay near or below parallel spins in rougher runs has no final run on this structure.", "A distortion to a lower symmetry shifts atoms by up to 0.02 Å, which is averaged out in the structure that is given."]}, "run_times": {"this_property": ["r²SCAN single point with band energies, 5 runs (8 atoms, 252 k-points, spin-polarised): from 4.3 min to 6.3 min (both of those: bands at 320 k-points) on 16 vCPUs (Intel Xeon), summing to 27 min.", "BoltzTraP2, band interpolation and Boltzmann transport (8 atoms, 6 bands, 392 irreducible k-points): 8 s on 4 vCPUs (Intel Xeon).", "Together these used 7.1 vCPU-hours."]}}